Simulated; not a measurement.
{"formula": "SmOF", "space_group": "R-3m", "property": "point defect", "of": {"defect": "Cl on O's site"}, "method": {"name": "r²SCAN supercell at one k-point, searched from several starting structures in PBEsol, relaxed in VASP, given its energies by single points in our DFT code, corrected for its size, and set against HSE06's band edges", "program": "VASP 6.6.1 for the supercells' structures, with our DFT code for their energies, our DFT code for the band edges and the permittivity, and pydefect 0.10.1 for the correction", "known_error": "Twenty donors' levels were 0.15 eV from measured ones on average, but the seven deeper than 0.1 eV were 0.4 off and the worst 1.4; formation energies were 0.5 eV off for Schottky and Frenkel pairs, nearly all in halides, and a like calculation of neutral oxygen vacancies was 0.8 eV off. All those tests but the oxygen vacancies' had VASP's energies for the supercells, and not our DFT code's. The cells weren't relaxed again in our DFT code, which would usually change the energies only slightly."}, "notes": ["Charges from +1 to −1 were calculated, in a supercell of 66 atoms whose images lie 10.3 Å apart. There, at one mean-value k-point, away from Γ, VASP relaxed ten defect structures with PBEsol, and then, with r²SCAN, the best at each charge that the defect held. A relaxation stops, often at its first step in the second functional, once it is predicted to gain under 4 meV more in the first or 8 meV in the second, and that gain is counted. One that runs out of steps may have up to 50 meV left. The size correction (after Kumagai and Oba) uses a static permittivity of 11.7 to 12.7 by axis.", "Aligned by the mean electrostatic potential, HSE06's valence-band top lies 0.71 eV below r²SCAN's, and its conduction-band bottom 0.40 eV above r²SCAN's, whose gap is 5.13 eV with the supercell's settings. The 4f electrons of Sm are held in the core, so any band edge, level or trapping that they would bring is left out. Unless it is said below, a deep level stays put while those edges move, so its depth changes by that edge's shift.", "The competing phases have Sm only as trivalent, so a real phase with another valence could raise the defect's least cost.", "The remaining notes are on the crystal's structure and ground state.", "Sm is calculated as trivalent, with its 4f electrons held in the core, so their moment and levels are left out. Its PAW file is pslibrary's, regenerated with an added f projector that was set by agreement with VASP.", "Sm's empty 4f level may really lie below the conduction band, and narrow the gap.", "The gap in r²SCAN is usually too narrow, unless a real 4f level lies inside it."], "caution": "Some of these results are doubtful; see the notes after them.", "values": {"host_band_gap_eV": 6.24, "stable_charges": null, "transition_levels": [{"charges": "+1/0", "above_valence_band_eV": null, "below_conduction_band_eV": null}, {"charges": "0/-1", "above_valence_band_eV": null, "below_conduction_band_eV": null}], "formation_energy_with_fermi_level_at_valence_band_top_eV": {"+1": -2.67, "0": null, "-1": 8.05}, "formation_energy_with_fermi_level_in_mid_gap_eV": 0.46, "growth_for_these_energies": {"favours_the_defect": "most", "chemical_potentials_from_elements_at_0_K_eV": {"Cl": -3.79, "O": -6.49}, "in_equilibrium_with": ["elemental Sm", "solid SmF₃ from the Materials Project", "solid SmOCl from the Materials Project"]}, "unpaired_electrons": {"+1": 0, "0": 1, "-1": 0}}, "structure": {"cell": {"a": 3.898, "c": 19.401}, "sites": [["Sm", "6c", 0, 0, 0.2419], ["O", "6c", 0, 0, 0.1215], ["F", "6c", 0, 0, 0.3697]], "relaxed_in": "r²SCAN", "starting_structure": "a calculated one from the Materials Project"}, "ground_state": {"method": "r²SCAN", "program": "our DFT code", "energy_above_hull_meV_per_atom": 0, "magnetic_order_without_4f_moments": "none"}, "notes_on_the_results": {"notes": ["The formation energies and levels are from single points in our DFT code with r²SCAN, at the same k-point, on the structures that VASP relaxed: the perfect cell's and the defect's at charges of +1, 0 and −1, and also as the trapped electron distorts it. The elements' energies are our DFT code's too, as the chemical potentials are. The structures, the spins, the orbitals that decide which states count and the relaxation that follows a capture are VASP's. So are r²SCAN's own gap and band edges above. Our DFT code holds the 4f electrons of Sm in the core too, with an f projector that was set by agreement with VASP.", "The charges' crossing (+1/−1) lies 5.36 eV above the valence-band top.", "At a charge of +1, it has 4 Sm at 2.60 to 2.72 Å, 3 F at 2.75 Å and 3 O at 2.94 Å, where O had 4 Sm at 2.33 Å, 3 F at 2.79 Å and 3 O at 2.85 Å. At a charge of −1, it has 4 Sm at 2.61 to 2.76 Å, 3 F at 2.73 to 2.78 Å and 3 O at 2.88 to 2.99 Å, where O had 4 Sm at 2.33 Å, 3 F at 2.79 Å and 3 O at 2.85 Å, and lies 0.3 Å off the site. At a charge of 0 the defect has the localised electron. 27% of its orbital is on one Sm, with 32% in all on four more Sm nearby. The first Sm's 3 bonds to O, of 2.24 to 2.39 Å, change by between −0.01 and +0.01 Å, its 4 bonds to F, of 2.31 to 2.67 Å, lengthen by between 0.01 and 0.19 Å, and its bond to Cl, of 2.60 Å, lengthens by 0.03 Å.", "The following capture's numbers are only for information, and aren't settled, since the energy of one of its two charges isn't. At a charge of 0 the defect can capture a hole from the valence-band top, which frees 5.12 eV. The atoms then move, by 2.7 amu^½ Å in mass-weighted distance, and give 1.03 eV to phonons, so the emission peaks at 4.10 eV. Of that relaxation, 0.30 eV is the correction for the cell's size, mostly for the ions' polarisation beyond it. The motion and its forces are only those within the cell. By the forces that set off that motion, the phonons' mean energy is 52 meV, and so the Huang–Rhys factor is 20. That makes the band 0.55 eV wide at half its height in the cold, and 0.62 eV at 300 K. The two states' parabolas cross 4.1 eV up, which is the classical barrier to capture without light. Any error in HSE06's gap passes into these energies.", "At a charge of 0 the electron is loosely trapped. In our tests such ones came out up to 1.1 eV deeper than in HSE06, so that charge's energy and levels aren't settled.", "These numbers aren't settled, and are only for information. The charges that came out stable are +1, 0 and −1. With the Fermi level at the valence-band top, the formation energy came out at 2.46 eV at a charge of 0. A localised carrier's energy is from an orbital of the distorted cell without it, and moves with its band edge from r²SCAN to HSE06. Counted from the valence-band top, the runs put the level (+1/0) at 5.12 eV and the level (0/−1) at 5.59 eV.", "Cl₂, F₂ and O₂ are taken as no richer than at 1000 K and 1 bar, and all else is at 0 K. With the Fermi level less than 2.67 eV above the valence-band top its energy is below zero, so it would form until it had pushed the Fermi level back.", "Only the nearest neighbours are listed, so longer bonds may be left out. HSE06 often makes so wide a gap too narrow, by a few tenths of an eV or, in the widest, by over 2 eV, so levels may lie further from one edge or both than is given, and one just inside the true gap may be missed. The edges' error also passes into the formation energies of charged states, and of those with a shallow or localised carrier."]}, "run_times": {"this_property": ["Our DFT code, r²SCAN single point (6 atoms, 108 k-points): 3 s on 4 vCPUs (Intel Xeon 6975P-C).", "Our DFT code, HSE06 single point with band energies (6 atoms, 64 k-points, bands at 2 k-points): 18 s on 16 vCPUs (Intel Xeon).", "Our DFT code, r²SCAN single point with band energies (6 atoms, 256 k-points, bands at 4 k-points): 9 s on 4 vCPUs (Intel Xeon Platinum 8259CL).", "Our DFT code, r²SCAN DFPT Γ-point phonons, permittivity and Born charges with their ground state (6 atoms, 108 k-points): 70 s on 4 vCPUs (AMD EPYC).", "pydefect, finite-size charge corrections, 15 runs: 2 to 4 s each on 4 vCPUs (AMD EPYC), summing to 44 s.", "Our DFT code, r²SCAN single point, 5 runs (66 atoms, 1 k-point): from 7 s (charged cell) to 14 s (spin-polarised) on 16 vCPUs (Intel Xeon), summing to 48 s.", "Our DFT code, r²SCAN single point with band energies (6 atoms, 256 k-points, bands at 21 k-points): 4 s on 16 vCPUs (Intel Xeon).", "Its runs, timed or not, include those on the perfect crystal, and any on an element, but not those behind its hull of competing phases."]}}